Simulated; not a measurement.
{"material": "amorphous Y₀.₇Ca₀.₃O₁.₃₅ on GaN", "family": "amorphous insulators on GaN and silicon carbide", "design": {"channel": "GaN", "host": "Y", "guest": "Ca", "share": 0.3, "nitrogen": 0}, "what": "one periodic stack of amorphous Y₀.₇Ca₀.₃O₁.₃₅ and GaN(0001), with two interfaces", "formula": "Ca14Ga120Y32H18N120O71", "method": "Quenched from the melt with the learned potential PET-MAD, and partly relaxed in r²SCAN with the channel's inner planes held. The barriers use this stack's line-up, HSE06 edges for the channel, and dielectric-dependent PBE0 edges for the vibrating glass. The channel is two mirrored halves, whose backs are capped with hydrogen and face each other across a gap.", "check_against_measurements": {"summary": "Barriers for holes were compared with 18 photoemission values from three groups, mostly of simple oxides on GaN. A change of insulator within one group's values was 0.63 eV off, against 1.03 eV for predicting no change, but among the metal oxides alone it was hardly better than predicting no change. Barriers for electrons failed the same check (1.6 eV off, no better than no change), and oxynitrides, the interface's own dipole and the other properties are unchecked.", "properties": {"barrier for holes": {"bar": "missed, with an error in a change of 0.63 eV, where 0.5 was allowed and predicting no change gives 1.03", "least_change_taken_as_resolved": "0.65 eV"}}, "failed": {"barrier for electrons": "an error in a change of 1.63 eV, against a bar of 0.50 and 1.60 for predicting no change"}}, "known_limit": "Against 12 measured cases on GaN and SiC, ten of this method's conduction edges were within about 0.8 eV, as often high as low. MgO's was about 3 eV too low, and that of an oxide of Al and Ti 1.5 eV too high. So a change in the barrier for electrons between insulators was no better than predicting none.", "caveats": ["By our own rule, a cell is partly crystallised if its cations' strongest Bragg peak is over half a perfect crystal's. Glassy ones have 0.15 to 0.4 of it, and some lie between.", "The hybrid's gaps of these glasses can miss those of real films by about 2 eV either way. Silica's is 9.9 eV against a measured 8.9 (Afanas'ev and Stesmans, 2000), and MgO's barriers on GaN are 2.3 eV for holes and 0.1 for electrons, against a measured 1.2 and 2.8 (Supardan and colleagues, 2019)."], "quench_ps": 13.8, "partly_crystallised": false, "strongest_bragg_peak_of_the_cations": 0.386, "barriers_ev": {"electrons": 0.833, "holes": 1.551}, "r2scan_gap_at_one_k_point_ev": 1.979, "largest_force_left_ev_angstrom": 0.088, "structure_from_learned_potential": {"lattice_angstrom": [[9.567, 5.524, 0.0], [-9.567, 5.524, 0.0], [0.0, 0.0, 48.56]], "sites_fractional": [["Ga", 0.0053, 0.4967, 0.5768], ["Ga", 0.1576, 0.8281, 0.579], ["Ga", 0.0073, 0.0078, 0.5789], ["Ga", 0.1735, 0.3333, 0.5789], ["Ga", 0.3322, 0.6702, 0.5773], ["Ga", 0.3501, 0.17, 0.5786], ["Ga", 0.4982, 0.5018, 0.5765], ["Ga", 0.671, 0.8299, 0.5775], ["Ga", 0.4949, 0.9931, 0.5787], ["Ga", 0.6753, 0.3446, 0.5773], ["Ga", 0.8328, 0.6662, 0.5767], ["Ga", 0.8233, 0.159, 0.5802], ["N", 0.1657, 0.6676, 0.5639], ["N", 0.3299, 0.9937, 0.5653], ["N", 0.1782, 0.169, 0.5656], ["N", 0.331, 0.5021, 0.5641], ["N", 0.5049, 0.8338, 0.5647], ["N", 0.5068, 0.3389, 0.5638], ["N", 0.6665, 0.6648, 0.5634], ["N", 0.8362, 0.0018, 0.5655], ["N", 0.6621, 0.1665, 0.5661], ["N", 0.8423, 0.5044, 0.5636], ["N", 0.9978, 0.8372, 0.5647], ["N", 0.9978, 0.3227, 0.5657], ["Ga", 0.1665, 0.6672, 0.5242], ["Ga", 0.3326, 0.9988, 0.525], ["Ga", 0.1685, 0.1671, 0.5251], ["Ga", 0.3326, 0.5002, 0.5243], ["Ga", 0.5008, 0.8335, 0.5245], ["Ga", 0.5006, 0.3338, 0.5241], ["Ga", 0.6666, 0.6665, 0.5238], ["Ga", 0.8341, 0.0008, 0.525], ["Ga", 0.6662, 0.1664, 0.5251], ["Ga", 0.8347, 0.5007, 0.5239], ["Ga", 0.0001, 0.8342, 0.5246], ["Ga", 0.9996, 0.331, 0.5251], ["N", 0.0, 0.5, 0.5111], ["N", 0.1667, 0.8333, 0.5111], ["N", 0.0, 0.0, 0.5111], ["N", 0.1667, 0.3333, 0.5111], ["N", 0.3333, 0.6667, 0.5111], ["N", 0.3333, 0.1667, 0.5111], ["N", 0.5, 0.5, 0.5111], ["N", 0.6667, 0.8333, 0.5111], ["N", 0.5, 0.0, 0.5111], ["N", 0.6667, 0.3333, 0.5111], ["N", 0.8333, 0.6667, 0.5111], ["N", 0.8333, 0.1667, 0.5111], ["Ga", 0.0, 0.5, 0.4708], ["Ga", 0.1667, 0.8333, 0.4708], ["Ga", 0.0, 0.0, 0.4708], ["Ga", 0.1667, 0.3333, 0.4708], ["Ga", 0.3333, 0.6667, 0.4708], ["Ga", 0.3333, 0.1667, 0.4708], ["Ga", 0.5, 0.5, 0.4708], ["Ga", 0.6667, 0.8333, 0.4708], ["Ga", 0.5, 0.0, 0.4708], ["Ga", 0.6667, 0.3333, 0.4708], ["Ga", 0.8333, 0.6667, 0.4708], ["Ga", 0.8333, 0.1667, 0.4708], ["N", 0.1667, 0.6667, 0.4576], ["N", 0.3333, 1.0, 0.4576], ["N", 0.1667, 0.1667, 0.4576], ["N", 0.3333, 0.5, 0.4576], ["N", 0.5, 0.8333, 0.4576], ["N", 0.5, 0.3333, 0.4576], ["N", 0.6667, 0.6667, 0.4576], ["N", 0.8333, 1.0, 0.4576], ["N", 0.6667, 0.1667, 0.4576], ["N", 0.8333, 0.5, 0.4576], ["N", 0.0, 0.8333, 0.4576], ["N", 1.0, 0.3333, 0.4576], ["Ga", 0.1667, 0.6667, 0.4173], ["Ga", 0.3333, 1.0, 0.4173], ["Ga", 0.1667, 0.1667, 0.4173], ["Ga", 0.3333, 0.5, 0.4173], ["Ga", 0.5, 0.8333, 0.4173], ["Ga", 0.5, 0.3333, 0.4173], ["Ga", 0.6667, 0.6667, 0.4173], ["Ga", 0.8333, 1.0, 0.4173], ["Ga", 0.6667, 0.1667, 0.4173], ["Ga", 0.8333, 0.5, 0.4173], ["Ga", 0.0, 0.8333, 0.4173], ["Ga", 1.0, 0.3333, 0.4173], ["N", 0.0, 0.5, 0.4042], ["N", 0.1667, 0.8333, 0.4042], ["N", 0.0, 0.0, 0.4042], ["N", 0.1667, 0.3333, 0.4042], ["N", 0.3333, 0.6667, 0.4042], ["N", 0.3333, 0.1667, 0.4042], ["N", 0.5, 0.5, 0.4042], ["N", 0.6667, 0.8333, 0.4042], ["N", 0.5, 0.0, 0.4042], ["N", 0.6667, 0.3333, 0.4042], ["N", 0.8333, 0.6667, 0.4042], ["N", 0.8333, 0.1667, 0.4042], ["Ga", 0.0, 0.5, 0.3639], ["Ga", 0.1667, 0.8333, 0.3639], ["Ga", 0.0, 0.0, 0.3639], ["Ga", 0.1667, 0.3333, 0.3639], ["Ga", 0.3333, 0.6667, 0.3639], ["Ga", 0.3333, 0.1667, 0.3639], ["Ga", 0.5, 0.5, 0.3639], ["Ga", 0.6667, 0.8333, 0.3639], ["Ga", 0.5, 0.0, 0.3639], ["Ga", 0.6667, 0.3333, 0.3639], ["Ga", 0.8333, 0.6667, 0.3639], ["Ga", 0.8333, 0.1667, 0.3639], ["N", 0.1667, 0.6667, 0.3507], ["N", 0.3333, 1.0, 0.3507], ["N", 0.1667, 0.1667, 0.3507], ["N", 0.3333, 0.5, 0.3507], ["N", 0.5, 0.8333, 0.3507], ["N", 0.5, 0.3333, 0.3507], ["N", 0.6667, 0.6667, 0.3507], ["N", 0.8333, 1.0, 0.3507], ["N", 0.6667, 0.1667, 0.3507], ["N", 0.8333, 0.5, 0.3507], ["N", 0.0, 0.8333, 0.3507], ["N", 1.0, 0.3333, 0.3507], ["H", 0.3333, 1.0, 0.3297], ["H", 0.1667, 0.1667, 0.3297], ["H", 0.3333, 0.5, 0.3297], ["H", 0.5, 0.8333, 0.3297], ["H", 0.6667, 0.6667, 0.3297], ["H", 0.6667, 0.1667, 0.3297], ["H", 0.8333, 0.5, 0.3297], ["H", 0.0, 0.8333, 0.3297], ["H", 1.0, 0.3333, 0.3297], ["Ga", 0.0055, 0.4999, 0.0015], ["Ga", 0.1671, 0.8418, 0.9994], ["Ga", 0.9966, 0.0008, 0.9984], ["Ga", 0.1576, 0.3278, 0.9996], ["Ga", 0.3352, 0.6668, 0.0092], ["Ga", 0.3294, 0.1705, 0.9979], ["Ga", 0.4939, 0.5023, 0.0003], ["Ga", 0.6688, 0.8334, 0.998], ["Ga", 0.4971, 0.0068, 0.0002], ["Ga", 0.6697, 0.3361, 0.0015], ["Ga", 0.8358, 0.6666, 0.9992], ["Ga", 0.8264, 0.1638, 0.9981], ["N", 0.1698, 0.6735, 0.0138], ["N", 0.3311, 0.006, 0.0133], ["N", 0.1638, 0.1654, 0.0131], ["N", 0.3251, 0.495, 0.0148], ["N", 0.5022, 0.8372, 0.0128], ["N", 0.4992, 0.3367, 0.0125], ["N", 0.6667, 0.6661, 0.0124], ["N", 0.8298, 0.999, 0.0128], ["N", 0.6653, 0.1676, 0.0141], ["N", 0.8387, 0.5035, 0.0136], ["N", 0.9981, 0.8343, 0.0128], ["N", 0.9939, 0.3289, 0.0135], ["Ga", 0.1649, 0.6678, 0.0545], ["Ga", 0.333, 0.0014, 0.0532], ["Ga", 0.1663, 0.1657, 0.0529], ["Ga", 0.3321, 0.4966, 0.0549], ["Ga", 0.5036, 0.8368, 0.054], ["Ga", 0.4994, 0.3329, 0.0529], ["Ga", 0.6673, 0.6671, 0.0528], ["Ga", 0.8336, 0.0004, 0.0527], ["Ga", 0.6677, 0.1671, 0.0536], ["Ga", 0.8338, 0.5008, 0.0536], ["Ga", 0.9994, 0.834, 0.0529], ["Ga", 0.9987, 0.3316, 0.0533], ["N", 0.0, 0.5, 0.0667], ["N", 0.1667, 0.8333, 0.0667], ["N", 0.0, 0.0, 0.0667], ["N", 0.1667, 0.3333, 0.0667], ["N", 0.3333, 0.6667, 0.0667], ["N", 0.3333, 0.1667, 0.0667], ["N", 0.5, 0.5, 0.0667], ["N", 0.6667, 0.8333, 0.0667], ["N", 0.5, 0.0, 0.0667], ["N", 0.6667, 0.3333, 0.0667], ["N", 0.8333, 0.6667, 0.0667], ["N", 0.8333, 0.1667, 0.0667], ["Ga", 0.0, 0.5, 0.107], ["Ga", 0.1667, 0.8333, 0.107], ["Ga", 0.0, 0.0, 0.107], ["Ga", 0.1667, 0.3333, 0.107], ["Ga", 0.3333, 0.6667, 0.107], ["Ga", 0.3333, 0.1667, 0.107], ["Ga", 0.5, 0.5, 0.107], ["Ga", 0.6667, 0.8333, 0.107], ["Ga", 0.5, 0.0, 0.107], ["Ga", 0.6667, 0.3333, 0.107], ["Ga", 0.8333, 0.6667, 0.107], ["Ga", 0.8333, 0.1667, 0.107], ["N", 0.1667, 0.6667, 0.1201], ["N", 0.3333, 1.0, 0.1201], ["N", 0.1667, 0.1667, 0.1201], ["N", 0.3333, 0.5, 0.1201], ["N", 0.5, 0.8333, 0.1201], ["N", 0.5, 0.3333, 0.1201], ["N", 0.6667, 0.6667, 0.1201], ["N", 0.8333, 1.0, 0.1201], ["N", 0.6667, 0.1667, 0.1201], ["N", 0.8333, 0.5, 0.1201], ["N", 0.0, 0.8333, 0.1201], ["N", 1.0, 0.3333, 0.1201], ["Ga", 0.1667, 0.6667, 0.1605], ["Ga", 0.3333, 1.0, 0.1605], ["Ga", 0.1667, 0.1667, 0.1605], ["Ga", 0.3333, 0.5, 0.1605], ["Ga", 0.5, 0.8333, 0.1605], ["Ga", 0.5, 0.3333, 0.1605], ["Ga", 0.6667, 0.6667, 0.1605], ["Ga", 0.8333, 1.0, 0.1605], ["Ga", 0.6667, 0.1667, 0.1605], ["Ga", 0.8333, 0.5, 0.1605], ["Ga", 0.0, 0.8333, 0.1605], ["Ga", 1.0, 0.3333, 0.1605], ["N", 0.0, 0.5, 0.1736], ["N", 0.1667, 0.8333, 0.1736], ["N", 0.0, 0.0, 0.1736], ["N", 0.1667, 0.3333, 0.1736], ["N", 0.3333, 0.6667, 0.1736], ["N", 0.3333, 0.1667, 0.1736], ["N", 0.5, 0.5, 0.1736], ["N", 0.6667, 0.8333, 0.1736], ["N", 0.5, 0.0, 0.1736], ["N", 0.6667, 0.3333, 0.1736], ["N", 0.8333, 0.6667, 0.1736], ["N", 0.8333, 0.1667, 0.1736], ["Ga", 0.0, 0.5, 0.2139], ["Ga", 0.1667, 0.8333, 0.2139], ["Ga", 0.0, 0.0, 0.2139], ["Ga", 0.1667, 0.3333, 0.2139], ["Ga", 0.3333, 0.6667, 0.2139], ["Ga", 0.3333, 0.1667, 0.2139], ["Ga", 0.5, 0.5, 0.2139], ["Ga", 0.6667, 0.8333, 0.2139], ["Ga", 0.5, 0.0, 0.2139], ["Ga", 0.6667, 0.3333, 0.2139], ["Ga", 0.8333, 0.6667, 0.2139], ["Ga", 0.8333, 0.1667, 0.2139], ["N", 0.1667, 0.6667, 0.2271], ["N", 0.3333, 1.0, 0.2271], ["N", 0.1667, 0.1667, 0.2271], ["N", 0.3333, 0.5, 0.2271], ["N", 0.5, 0.8333, 0.2271], ["N", 0.5, 0.3333, 0.2271], ["N", 0.6667, 0.6667, 0.2271], ["N", 0.8333, 1.0, 0.2271], ["N", 0.6667, 0.1667, 0.2271], ["N", 0.8333, 0.5, 0.2271], ["N", 0.0, 0.8333, 0.2271], ["N", 1.0, 0.3333, 0.2271], ["H", 0.3333, 1.0, 0.2481], ["H", 0.1667, 0.1667, 0.2481], ["H", 0.3333, 0.5, 0.2481], ["H", 0.5, 0.8333, 0.2481], ["H", 0.6667, 0.6667, 0.2481], ["H", 0.6667, 0.1667, 0.2481], ["H", 0.8333, 0.5, 0.2481], ["H", 0.0, 0.8333, 0.2481], ["H", 1.0, 0.3333, 0.2481], ["Ca", 0.4807, 0.8548, 0.709], ["Y", 0.3149, 0.024, 0.7641], ["Y", 0.1611, 0.6953, 0.8166], ["O", 0.6959, 0.827, 0.6153], ["Ca", 0.0158, 0.8608, 0.9325], ["O", 0.8601, 0.3126, 0.7284], ["Y", 0.1422, 0.179, 0.7445], ["Y", 0.059, 0.4807, 0.8839], ["Ca", 0.9539, 0.5932, 0.6389], ["Y", 0.6875, 0.1576, 0.7588], ["O", 0.8059, 0.7422, 0.9049], ["O", 0.7109, 0.0059, 0.8488], ["O", 0.4876, 0.978, 0.6175], ["O", 0.8524, 0.2805, 0.7888], ["O", 0.1633, 0.363, 0.9033], ["O", 0.5547, 0.0954, 0.9076], ["Y", 0.5997, 0.1892, 0.6361], ["O", 0.7368, 0.5887, 0.732], ["O", 0.1605, 0.5139, 0.7988], ["O", 0.4933, 0.0225, 0.9632], ["O", 0.7899, 0.0495, 0.905], ["O", 0.7704, 0.9068, 0.6733], ["O", 0.0226, 0.4774, 0.6139], ["O", 0.3608, 0.9559, 0.7254], ["Y", 0.3495, 0.5462, 0.6403], ["O", 0.0493, 0.1608, 0.7858], ["Y", 0.021, 0.4417, 0.7619], ["O", 0.5838, 0.0586, 0.6754], ["Y", 0.5188, 0.403, 0.7503], ["O", 0.5174, 0.6675, 0.7282], ["O", 0.9876, 0.0504, 0.8421], ["O", 0.8899, 0.359, 0.6707], ["O", 0.6546, 0.8181, 0.9603], ["Y", 0.2871, 0.8336, 0.643], ["Y", 0.681, 0.699, 0.6969], ["O", 0.1267, 0.677, 0.6726], ["Ca", 0.3872, 0.9165, 0.8818], ["O", 0.9611, 0.2943, 0.8535], ["Y", 0.611, 0.9098, 0.6438], ["O", 0.3389, 0.2006, 0.96], ["Y", 0.9771, 0.1516, 0.9352], ["Ca", 0.0301, 0.9542, 0.8063], ["O", 0.6833, 0.9956, 0.7315], ["Ca", 0.1452, 0.8391, 0.7032], ["O", 0.1772, 0.4114, 0.6708], ["O", 0.15, 0.3874, 0.7342], ["O", 0.1669, 0.8658, 0.7917], ["Ca", 0.2293, 0.1554, 0.6382], ["O", 0.9891, 0.9993, 0.961], ["O", 0.4273, 0.7567, 0.6665], ["Ca", 0.8265, 0.592, 0.8743], ["Ca", 0.3439, 0.4714, 0.7048], ["Ca", 0.6744, 0.8322, 0.7605], ["O", 0.1454, 0.3144, 0.9624], ["Y", 0.8761, 0.4902, 0.9404], ["O", 0.5027, 0.1136, 0.7915], ["Y", 0.0659, 0.4853, 0.6968], ["O", 0.0228, 0.029, 0.6175], ["O", 0.3316, 0.692, 0.6146], ["O", 0.5371, 0.4173, 0.921], ["O", 0.5327, 0.4646, 0.7942], ["O", 0.5127, 0.5508, 0.6715], ["Ca", 0.7599, 0.4257, 0.7039], ["O", 0.4055, 0.182, 0.6152], ["Y", 0.9951, 0.3062, 0.636], ["Y", 0.8733, 0.8445, 0.6381], ["O", 0.4591, 0.53, 0.9643], ["O", 0.047, 0.5186, 0.9644], ["Y", 0.4947, 0.268, 0.8246], ["O", 0.8098, 0.1441, 0.9606], ["Y", 0.8382, 0.9141, 0.8741], ["O", 0.0931, 0.9522, 0.7398], ["O", 0.1715, 0.842, 0.9618], ["O", 0.5836, 0.3192, 0.6702], ["Y", 0.6129, 0.9642, 0.9361], ["O", 0.6939, 0.3457, 0.964], ["O", 0.3099, 0.2751, 0.84], ["O", 0.3492, 0.8077, 0.8403], ["O", 0.9186, 0.5833, 0.7912], ["O", 0.4089, 0.7939, 0.9166], ["O", 0.5815, 0.2607, 0.7354], ["Y", 0.8776, 0.1263, 0.8146], ["O", 0.8359, 0.7977, 0.7821], ["Y", 0.5342, 0.9735, 0.8218], ["O", 0.8152, 0.6529, 0.6696], ["Y", 0.5194, 0.2151, 0.9387], ["O", 0.7089, 0.3809, 0.6148], ["Y", 0.7282, 0.1741, 0.8779], ["O", 0.0475, 0.6195, 0.7321], ["O", 0.0691, 0.652, 0.9136], ["Y", 0.325, 0.368, 0.9366], ["Y", 0.6563, 0.6401, 0.9386], ["O", 0.4857, 0.5071, 0.6139], ["O", 0.8367, 0.6545, 0.9604], ["O", 0.2639, 0.0064, 0.67], ["O", 0.1205, 0.8038, 0.6165], ["Ca", 0.2681, 0.3686, 0.8016], ["Y", 0.1347, 0.2153, 0.8683], ["O", 0.8178, 0.6598, 0.6145], ["Y", 0.4385, 0.1492, 0.6975], ["O", 0.0248, 0.5982, 0.852], ["Ca", 0.7927, 0.1321, 0.6957], ["O", 0.6826, 0.9885, 0.7901], ["Y", 0.7445, 0.6146, 0.8105], ["O", 0.8461, 0.3891, 0.8992], ["O", 0.1898, 0.3339, 0.6173], ["O", 0.8254, 0.7495, 0.845], ["O", 0.0488, 0.0484, 0.8998], ["O", 0.533, 0.1231, 0.8509], ["O", 0.3166, 0.2238, 0.7721], ["Ca", 0.8848, 0.4185, 0.824], ["O", 0.6999, 0.4337, 0.8385], ["Y", 0.6322, 0.4977, 0.6406], ["Y", 0.2289, 0.7059, 0.9435], ["Y", 0.947, 0.7204, 0.7557], ["O", 0.3472, 0.2795, 0.7176], ["O", 0.7885, 0.1442, 0.6198]]}, "structure_after_r2scan": {"lattice_angstrom": [[9.567, 5.524, 0.0], [-9.567, 5.524, 0.0], [0.0, 0.0, 48.56]], "sites_fractional": [["Ga", 0.0047, 0.4961, 0.5769], ["Ga", 0.1583, 0.8275, 0.5791], ["Ga", 0.0073, 0.0072, 0.5786], ["Ga", 0.1734, 0.3329, 0.5787], ["Ga", 0.3317, 0.6692, 0.5771], ["Ga", 0.3494, 0.1684, 0.5784], ["Ga", 0.4986, 0.5003, 0.5766], ["Ga", 0.6715, 0.8291, 0.5774], ["Ga", 0.4958, 0.9926, 0.5783], ["Ga", 0.6747, 0.3436, 0.577], ["Ga", 0.8334, 0.6654, 0.5769], ["Ga", 0.824, 0.1591, 0.5801], ["N", 0.1653, 0.6668, 0.5639], ["N", 0.3304, 0.9928, 0.5653], ["N", 0.1782, 0.1687, 0.5655], ["N", 0.3321, 0.5018, 0.5642], ["N", 0.5053, 0.8328, 0.5648], ["N", 0.5061, 0.3376, 0.5638], ["N", 0.6671, 0.6639, 0.5636], ["N", 0.8362, 0.0014, 0.5654], ["N", 0.6627, 0.166, 0.566], ["N", 0.8419, 0.5037, 0.5636], ["N", 0.9983, 0.8364, 0.5648], ["N", 0.9981, 0.3228, 0.5657], ["Ga", 0.1664, 0.6671, 0.5243], ["Ga", 0.3325, 0.9986, 0.5249], ["Ga", 0.1686, 0.1671, 0.525], ["Ga", 0.3328, 0.5002, 0.5243], ["Ga", 0.5009, 0.8334, 0.5245], ["Ga", 0.5006, 0.3338, 0.5241], ["Ga", 0.6667, 0.6664, 0.524], ["Ga", 0.8341, 0.0007, 0.525], ["Ga", 0.6662, 0.1664, 0.525], ["Ga", 0.8347, 0.5009, 0.524], ["Ga", 0.0001, 0.834, 0.5247], ["Ga", 0.9996, 0.3311, 0.5251], ["N", 0.0, 0.5, 0.5111], ["N", 0.1667, 0.8333, 0.5111], ["N", 0.0, 0.0, 0.5111], ["N", 0.1667, 0.3333, 0.5111], ["N", 0.3333, 0.6667, 0.5111], ["N", 0.3333, 0.1667, 0.5111], ["N", 0.5, 0.5, 0.5111], ["N", 0.6667, 0.8333, 0.5111], ["N", 0.5, 0.0, 0.5111], ["N", 0.6667, 0.3333, 0.5111], ["N", 0.8333, 0.6667, 0.5111], ["N", 0.8333, 0.1667, 0.5111], ["Ga", 0.0, 0.5, 0.4708], ["Ga", 0.1667, 0.8333, 0.4708], ["Ga", 0.0, 0.0, 0.4708], ["Ga", 0.1667, 0.3333, 0.4708], ["Ga", 0.3333, 0.6667, 0.4708], ["Ga", 0.3333, 0.1667, 0.4708], ["Ga", 0.5, 0.5, 0.4708], ["Ga", 0.6667, 0.8333, 0.4708], ["Ga", 0.5, 0.0, 0.4708], ["Ga", 0.6667, 0.3333, 0.4708], ["Ga", 0.8333, 0.6667, 0.4708], ["Ga", 0.8333, 0.1667, 0.4708], ["N", 0.1667, 0.6667, 0.4576], ["N", 0.3333, 1.0, 0.4576], ["N", 0.1667, 0.1667, 0.4576], ["N", 0.3333, 0.5, 0.4576], ["N", 0.5, 0.8333, 0.4576], ["N", 0.5, 0.3333, 0.4576], ["N", 0.6667, 0.6667, 0.4576], ["N", 0.8333, 1.0, 0.4576], ["N", 0.6667, 0.1667, 0.4576], ["N", 0.8333, 0.5, 0.4576], ["N", 0.0, 0.8333, 0.4576], ["N", 1.0, 0.3333, 0.4576], ["Ga", 0.1667, 0.6667, 0.4173], ["Ga", 0.3333, 1.0, 0.4173], ["Ga", 0.1667, 0.1667, 0.4173], ["Ga", 0.3333, 0.5, 0.4173], ["Ga", 0.5, 0.8333, 0.4173], ["Ga", 0.5, 0.3333, 0.4173], ["Ga", 0.6667, 0.6667, 0.4173], ["Ga", 0.8333, 1.0, 0.4173], ["Ga", 0.6667, 0.1667, 0.4173], ["Ga", 0.8333, 0.5, 0.4173], ["Ga", 0.0, 0.8333, 0.4173], ["Ga", 1.0, 0.3333, 0.4173], ["N", 0.0, 0.5, 0.4042], ["N", 0.1667, 0.8333, 0.4042], ["N", 0.0, 0.0, 0.4042], ["N", 0.1667, 0.3333, 0.4042], ["N", 0.3333, 0.6667, 0.4042], ["N", 0.3333, 0.1667, 0.4042], ["N", 0.5, 0.5, 0.4042], ["N", 0.6667, 0.8333, 0.4042], ["N", 0.5, 0.0, 0.4042], ["N", 0.6667, 0.3333, 0.4042], ["N", 0.8333, 0.6667, 0.4042], ["N", 0.8333, 0.1667, 0.4042], ["Ga", 0.0, 0.5, 0.3639], ["Ga", 0.1667, 0.8333, 0.3639], ["Ga", 0.0, 0.0, 0.3639], ["Ga", 0.1667, 0.3333, 0.3639], ["Ga", 0.3333, 0.6667, 0.3639], ["Ga", 0.3333, 0.1667, 0.3639], ["Ga", 0.5, 0.5, 0.3639], ["Ga", 0.6667, 0.8333, 0.3639], ["Ga", 0.5, 0.0, 0.3639], ["Ga", 0.6667, 0.3333, 0.3639], ["Ga", 0.8333, 0.6667, 0.3639], ["Ga", 0.8333, 0.1667, 0.3639], ["N", 0.1667, 0.6667, 0.3507], ["N", 0.3333, 1.0, 0.3507], ["N", 0.1667, 0.1667, 0.3507], ["N", 0.3333, 0.5, 0.3507], ["N", 0.5, 0.8333, 0.3507], ["N", 0.5, 0.3333, 0.3507], ["N", 0.6667, 0.6667, 0.3507], ["N", 0.8333, 1.0, 0.3507], ["N", 0.6667, 0.1667, 0.3507], ["N", 0.8333, 0.5, 0.3507], ["N", 0.0, 0.8333, 0.3507], ["N", 1.0, 0.3333, 0.3507], ["H", 0.3333, 1.0, 0.3297], ["H", 0.1667, 0.1667, 0.3297], ["H", 0.3333, 0.5, 0.3297], ["H", 0.5, 0.8333, 0.3297], ["H", 0.6667, 0.6667, 0.3297], ["H", 0.6667, 0.1667, 0.3297], ["H", 0.8333, 0.5, 0.3297], ["H", 0.0, 0.8333, 0.3297], ["H", 1.0, 0.3333, 0.3297], ["Ga", 0.0031, 0.4981, 0.0015], ["Ga", 0.1662, 0.8409, 0.9987], ["Ga", 0.9964, 0.0001, 0.9979], ["Ga", 0.1572, 0.3274, 0.9987], ["Ga", 0.3352, 0.6671, 0.0094], ["Ga", 0.3297, 0.1704, 0.9972], ["Ga", 0.4924, 0.5, 0.0004], ["Ga", 0.668, 0.8337, 0.999], ["Ga", 0.4971, 0.0076, 0.0002], ["Ga", 0.6692, 0.3358, 0.0008], ["Ga", 0.8358, 0.6664, 0.9996], ["Ga", 0.8265, 0.1632, 0.9977], ["N", 0.1686, 0.6723, 0.0134], ["N", 0.33, 0.0055, 0.0128], ["N", 0.1644, 0.1656, 0.0124], ["N", 0.3245, 0.4946, 0.0145], ["N", 0.5016, 0.8381, 0.013], ["N", 0.4987, 0.3352, 0.0122], ["N", 0.6655, 0.6648, 0.0124], ["N", 0.8309, 0.9995, 0.0128], ["N", 0.6661, 0.1684, 0.0137], ["N", 0.8373, 0.5023, 0.0135], ["N", 0.9984, 0.8345, 0.0126], ["N", 0.9942, 0.328, 0.0132], ["Ga", 0.1645, 0.6679, 0.0543], ["Ga", 0.3326, 0.0015, 0.0529], ["Ga", 0.1665, 0.1658, 0.0526], ["Ga", 0.3318, 0.4962, 0.0547], ["Ga", 0.5036, 0.8372, 0.0541], ["Ga", 0.4993, 0.3325, 0.0528], ["Ga", 0.6672, 0.6667, 0.0529], ["Ga", 0.8341, 0.0008, 0.0527], ["Ga", 0.6679, 0.1674, 0.0533], ["Ga", 0.8333, 0.5004, 0.0535], ["Ga", 0.9996, 0.8342, 0.0528], ["Ga", 0.9988, 0.3312, 0.0531], ["N", 0.0, 0.5, 0.0667], ["N", 0.1667, 0.8333, 0.0667], ["N", 0.0, 0.0, 0.0667], ["N", 0.1667, 0.3333, 0.0667], ["N", 0.3333, 0.6667, 0.0667], ["N", 0.3333, 0.1667, 0.0667], ["N", 0.5, 0.5, 0.0667], ["N", 0.6667, 0.8333, 0.0667], ["N", 0.5, 0.0, 0.0667], ["N", 0.6667, 0.3333, 0.0667], ["N", 0.8333, 0.6667, 0.0667], ["N", 0.8333, 0.1667, 0.0667], ["Ga", 0.0, 0.5, 0.107], ["Ga", 0.1667, 0.8333, 0.107], ["Ga", 0.0, 0.0, 0.107], ["Ga", 0.1667, 0.3333, 0.107], ["Ga", 0.3333, 0.6667, 0.107], ["Ga", 0.3333, 0.1667, 0.107], ["Ga", 0.5, 0.5, 0.107], ["Ga", 0.6667, 0.8333, 0.107], ["Ga", 0.5, 0.0, 0.107], ["Ga", 0.6667, 0.3333, 0.107], ["Ga", 0.8333, 0.6667, 0.107], ["Ga", 0.8333, 0.1667, 0.107], ["N", 0.1667, 0.6667, 0.1201], ["N", 0.3333, 1.0, 0.1201], ["N", 0.1667, 0.1667, 0.1201], ["N", 0.3333, 0.5, 0.1201], ["N", 0.5, 0.8333, 0.1201], ["N", 0.5, 0.3333, 0.1201], ["N", 0.6667, 0.6667, 0.1201], ["N", 0.8333, 1.0, 0.1201], ["N", 0.6667, 0.1667, 0.1201], ["N", 0.8333, 0.5, 0.1201], ["N", 0.0, 0.8333, 0.1201], ["N", 1.0, 0.3333, 0.1201], ["Ga", 0.1667, 0.6667, 0.1605], ["Ga", 0.3333, 1.0, 0.1605], ["Ga", 0.1667, 0.1667, 0.1605], ["Ga", 0.3333, 0.5, 0.1605], ["Ga", 0.5, 0.8333, 0.1605], ["Ga", 0.5, 0.3333, 0.1605], ["Ga", 0.6667, 0.6667, 0.1605], ["Ga", 0.8333, 1.0, 0.1605], ["Ga", 0.6667, 0.1667, 0.1605], ["Ga", 0.8333, 0.5, 0.1605], ["Ga", 0.0, 0.8333, 0.1605], ["Ga", 1.0, 0.3333, 0.1605], ["N", 0.0, 0.5, 0.1736], ["N", 0.1667, 0.8333, 0.1736], ["N", 0.0, 0.0, 0.1736], ["N", 0.1667, 0.3333, 0.1736], ["N", 0.3333, 0.6667, 0.1736], ["N", 0.3333, 0.1667, 0.1736], ["N", 0.5, 0.5, 0.1736], ["N", 0.6667, 0.8333, 0.1736], ["N", 0.5, 0.0, 0.1736], ["N", 0.6667, 0.3333, 0.1736], ["N", 0.8333, 0.6667, 0.1736], ["N", 0.8333, 0.1667, 0.1736], ["Ga", 0.0, 0.5, 0.2139], ["Ga", 0.1667, 0.8333, 0.2139], ["Ga", 0.0, 0.0, 0.2139], ["Ga", 0.1667, 0.3333, 0.2139], ["Ga", 0.3333, 0.6667, 0.2139], ["Ga", 0.3333, 0.1667, 0.2139], ["Ga", 0.5, 0.5, 0.2139], ["Ga", 0.6667, 0.8333, 0.2139], ["Ga", 0.5, 0.0, 0.2139], ["Ga", 0.6667, 0.3333, 0.2139], ["Ga", 0.8333, 0.6667, 0.2139], ["Ga", 0.8333, 0.1667, 0.2139], ["N", 0.1667, 0.6667, 0.2271], ["N", 0.3333, 1.0, 0.2271], ["N", 0.1667, 0.1667, 0.2271], ["N", 0.3333, 0.5, 0.2271], ["N", 0.5, 0.8333, 0.2271], ["N", 0.5, 0.3333, 0.2271], ["N", 0.6667, 0.6667, 0.2271], ["N", 0.8333, 1.0, 0.2271], ["N", 0.6667, 0.1667, 0.2271], ["N", 0.8333, 0.5, 0.2271], ["N", 0.0, 0.8333, 0.2271], ["N", 1.0, 0.3333, 0.2271], ["H", 0.3333, 1.0, 0.2481], ["H", 0.1667, 0.1667, 0.2481], ["H", 0.3333, 0.5, 0.2481], ["H", 0.5, 0.8333, 0.2481], ["H", 0.6667, 0.6667, 0.2481], ["H", 0.6667, 0.1667, 0.2481], ["H", 0.8333, 0.5, 0.2481], ["H", 0.0, 0.8333, 0.2481], ["H", 1.0, 0.3333, 0.2481], ["Ca", 0.4768, 0.8488, 0.7081], ["Y", 0.3091, 0.0136, 0.7626], ["Y", 0.1521, 0.6814, 0.8155], ["O", 0.6978, 0.8258, 0.6153], ["Ca", 0.0118, 0.8566, 0.9313], ["O", 0.8531, 0.2972, 0.7295], ["Y", 0.1418, 0.1783, 0.7437], ["Y", 0.0393, 0.466, 0.8835], ["Ca", 0.9616, 0.5992, 0.6398], ["Y", 0.6807, 0.1456, 0.759], ["O", 0.7956, 0.7305, 0.9063], ["O", 0.6975, 0.9931, 0.8487], ["O", 0.4909, 0.9768, 0.6171], ["O", 0.8408, 0.2701, 0.7899], ["O", 0.149, 0.3445, 0.9023], ["O", 0.5407, 0.0778, 0.9069], ["Y", 0.5958, 0.1887, 0.6359], ["O", 0.7297, 0.5823, 0.7331], ["O", 0.1649, 0.5108, 0.7965], ["O", 0.4945, 0.026, 0.9631], ["O", 0.7796, 0.0365, 0.9048], ["O", 0.7778, 0.9108, 0.6734], ["O", 0.0148, 0.4746, 0.614], ["O", 0.3527, 0.9468, 0.7239], ["Y", 0.3543, 0.548, 0.6401], ["O", 0.0428, 0.1672, 0.7844], ["Y", 0.0123, 0.4254, 0.7622], ["O", 0.5821, 0.0583, 0.6757], ["Y", 0.5179, 0.397, 0.7503], ["O", 0.5142, 0.6657, 0.7274], ["O", 0.9693, 0.0196, 0.8405], ["O", 0.8941, 0.3595, 0.6718], ["O", 0.6509, 0.8165, 0.9615], ["Y", 0.2933, 0.8347, 0.6429], ["Y", 0.6837, 0.7004, 0.6973], ["O", 0.1351, 0.6793, 0.6735], ["Ca", 0.378, 0.8888, 0.8825], ["O", 0.9438, 0.273, 0.8533], ["Y", 0.6208, 0.9172, 0.6435], ["O", 0.3424, 0.2007, 0.9589], ["Y", 0.9737, 0.1457, 0.9341], ["Ca", 0.0487, 0.9757, 0.8017], ["O", 0.6785, 0.985, 0.7314], ["Ca", 0.1368, 0.8387, 0.7022], ["O", 0.1827, 0.4133, 0.6706], ["O", 0.1483, 0.3839, 0.7331], ["O", 0.1578, 0.8518, 0.7894], ["Ca", 0.2289, 0.1561, 0.6382], ["O", 0.9884, 0.9961, 0.9605], ["O", 0.436, 0.7593, 0.6651], ["Ca", 0.7061, 0.5288, 0.879], ["Ca", 0.3464, 0.468, 0.7045], ["Ca", 0.6681, 0.8214, 0.7608], ["O", 0.1464, 0.3134, 0.9613], ["Y", 0.8729, 0.4924, 0.9395], ["O", 0.4924, 0.1004, 0.7907], ["Y", 0.0709, 0.4851, 0.6973], ["O", 0.0237, 0.0283, 0.6171], ["O", 0.3254, 0.6869, 0.6144], ["O", 0.542, 0.4218, 0.9173], ["O", 0.5226, 0.4582, 0.7937], ["O", 0.5181, 0.5523, 0.6717], ["Ca", 0.7639, 0.4229, 0.7057], ["O", 0.402, 0.1772, 0.6151], ["Y", 0.9964, 0.3082, 0.6364], ["Y", 0.8766, 0.8456, 0.6382], ["O", 0.4568, 0.5188, 0.9639], ["O", 0.0369, 0.5111, 0.9643], ["Y", 0.4753, 0.2501, 0.8226], ["O", 0.8087, 0.1404, 0.9602], ["Y", 0.8155, 0.8929, 0.8738], ["O", 0.0885, 0.9505, 0.7404], ["O", 0.1675, 0.8346, 0.961], ["O", 0.5858, 0.3194, 0.6706], ["Y", 0.6096, 0.9591, 0.9367], ["O", 0.6898, 0.3475, 0.9631], ["O", 0.2883, 0.2544, 0.8382], ["O", 0.3386, 0.7982, 0.84], ["O", 0.911, 0.5748, 0.793], ["O", 0.4084, 0.7796, 0.9187], ["O", 0.5778, 0.2522, 0.7356], ["Y", 0.8648, 0.1115, 0.8145], ["O", 0.8365, 0.7962, 0.7844], ["Y", 0.5228, 0.9628, 0.8215], ["O", 0.8224, 0.6584, 0.6705], ["Y", 0.5198, 0.2098, 0.9375], ["O", 0.7034, 0.378, 0.6145], ["Y", 0.7148, 0.1592, 0.8775], ["O", 0.0293, 0.6022, 0.7325], ["O", 0.073, 0.6387, 0.9134], ["Y", 0.3228, 0.3632, 0.9353], ["Y", 0.6552, 0.6428, 0.9407], ["O", 0.4889, 0.5046, 0.6142], ["O", 0.8367, 0.6546, 0.961], ["O", 0.262, 0.0082, 0.6699], ["O", 0.1258, 0.8051, 0.6168], ["Ca", 0.2651, 0.3684, 0.8008], ["Y", 0.114, 0.1957, 0.867], ["O", 0.8225, 0.6602, 0.6148], ["Y", 0.4393, 0.1462, 0.6972], ["O", 0.0242, 0.5794, 0.8503], ["Ca", 0.7908, 0.1272, 0.6964], ["O", 0.6723, 0.9765, 0.7899], ["Y", 0.7273, 0.6086, 0.8122], ["O", 0.8244, 0.3766, 0.8992], ["O", 0.1893, 0.3355, 0.617], ["O", 0.727, 0.6987, 0.8501], ["O", 0.0371, 0.0354, 0.8991], ["O", 0.5248, 0.1154, 0.8499], ["O", 0.3063, 0.2084, 0.7733], ["Ca", 0.8625, 0.4063, 0.825], ["O", 0.6744, 0.4165, 0.8376], ["Y", 0.6378, 0.5, 0.6411], ["Y", 0.2239, 0.6937, 0.9444], ["Y", 0.9451, 0.7127, 0.7581], ["O", 0.3463, 0.2755, 0.7186], ["O", 0.7906, 0.1453, 0.6197]]}, "definitions": "The barrier for holes is the channel's valence edge less the insulator's, and that for electrons is the insulator's conduction edge less the channel's. By our own rule, the glass's valence edge passes over one filled level for every 20 anions, which in oxides usually puts it 0.2 to 0.7 eV under the highest, and with nitrogen can put it further. Its conduction edge passes over up to as many empty levels that are spread over fewer than ten atoms.", "run_times": ["r²SCAN and HSE06 on the channel's crystal (4 atoms): 11 s on 16 vCPUs (Intel Xeon).", "melt, quench and vibrations of the glass with PET-MAD, 6 runs (101 atoms): 851 to 2,012 s each on 4 vCPUs (AMD EPYC, Intel Xeon).", "r²SCAN relaxation of the glass in the DFT code, 6 runs (101 atoms): 153 to 250 s each on 16 vCPUs (AMD EPYC, Intel Xeon).", "levels of the glass in the DFT code, once with HSE06 and twice with dielectric-dependent PBE0, 6 runs (101 atoms): 224 to 438 s each on 16 vCPUs (AMD EPYC, Intel Xeon).", "melt and quench of the insulator on the channel with PET-MAD, 10 runs (285 atoms): 1,092 to 7,835 s each on 16 vCPUs (AMD EPYC, Intel Xeon).", "r²SCAN relaxation of the stack in the DFT code, 10 runs (375 atoms): 367 to 908 s each on 16 vCPUs (AMD EPYC, Intel Xeon)."]}